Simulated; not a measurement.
{"formula": "Rb3V2Br9", "space_group": "P6_3/mmc", "property": "orbital make-up of the electronic states", "method": {"name": "r²SCAN+U+rVV10 (U = 1 eV on V), with Löwdin's projections of the states", "program": "our DFT code", "known_error": "In our tests on eleven compounds of Cr to Ni, VASP's U, which acts on other orbitals than our DFT code's, gave the d states 1 to 9 points more of the valence edge, in one made the lowest empty state another band's, and moved the d states' centre up by up to 0.4 eV and the anion's p down by up to 0.6 in the five where those were compared, while another choice of orbitals often changes a share by 10 to 60% of itself."}, "notes": ["Our DFT code projects the states on free atoms' orbitals, made orthogonal by Löwdin's method, and our own script averages over energy, so counts and shares are approximate.", "A shell's centre is the mean energy of the middle 80% of its filled states, over all its element's atoms, and its marks are the means around their 10% and 90% points. Its count includes its share of the bonds, so a formally empty shell has one too.", "Energies are from the valence-band top, and states are counted down to −17 eV. A shell may have gaps between its marks, so its centre is a mean and needn't be a level. Weight in a distant band can pull a mark far out, and the centre too.", "The U lowers the filled states of the shell that it acts on and raises the empty ones, so these figures depend on its size.", "The shares of the highest filled and the lowest empty state are means over any states that are degenerate with them. Those within 0.3 eV can differ, since a flatter band nearby can outweigh that state.", "The rest of the states lies in shells that aren't named, such as most elements' outer s, or in no orbital, as between the atoms. Most metals' empty p shells aren't projected on, so their neighbours' counts and shares take in part of that weight.", "These states are calculated without spin–orbit coupling, which would split Br 4p and Rb 4p.", "The remaining notes are on the crystal's structure and ground state.", "In our tests on five chlorides and bromides, the gap in r²SCAN with a U was up to 1.5 eV too narrow.", "r²SCAN+U+rVV10 can choose the wrong magnetic order, or give one to a crystal that really has none."], "caution": "The crystal's structure or ground state is in some doubt; see the notes after the results.", "structure": {"cell": {"a": 7.358, "c": 18.409}, "sites": [["Rb", "2b", 0, 0, 0.25], ["Rb", "4f", "1/3", "2/3", 0.0733], ["V", "4f", "1/3", "2/3", 0.6572], ["Br", "6h", 0.5072, 0.0144, 0.25], ["Br", "12k", 0.1688, 0.3376, 0.5874]], "relaxed_in": "r²SCAN+U+rVV10 (U = 1 eV on V)", "starting_structure": "a calculated one from the Materials Project"}, "values": {"filled_shells": {"Rb 4p": {"electrons_per_atom": 6.0, "centre_eV": -9.87, "lower_mark_eV": -9.9, "upper_mark_eV": -9.8}, "V 3d": {"electrons_per_atom": 3.5, "centre_eV": -1.85, "lower_mark_eV": -4.1, "upper_mark_eV": -0.2}, "Br 4p": {"electrons_per_atom": 5.5, "centre_eV": -2.1, "lower_mark_eV": -3.6, "upper_mark_eV": -0.8}}, "shares_within_0.3_eV_of_the_valence_band_top_percent": {"V 3d": 55, "Br 4p": 43, "the rest": 1}, "shares_within_0.3_eV_of_the_conduction_band_bottom_percent": {"V 3d": 79, "Br 4p": 19, "the rest": 2}, "shares_of_the_highest_filled_state_percent": {"V 3d": 55, "Br 4p": 44, "the rest": 1}, "shares_of_the_lowest_empty_state_percent": {"V 3d": 84, "Br 4p": 13, "the rest": 3}, "other_spins_edge_below_the_valence_band_top_eV": 0.43, "other_spins_edge_above_the_conduction_band_bottom_eV": 1.14, "top_and_bottom_have_opposite_spins": false}, "ground_state": {"method": "r²SCAN+U+rVV10", "program": "our DFT code", "energy_above_hull_meV_per_atom": 0, "magnetic_order": "ferromagnetic", "kind_of_order_is_decided_in_this_method": false}, "notes_on_the_results": {"notes": ["The highest energy at which Rb 4p holds most of the states is −9.81 eV, and the next band begins 5.05 eV above that.", "The remaining notes are on the crystal's structure and ground state.", "The magnetic order is undecided, since the lowest states are too close to rank with confidence.", "The gap depends on the order: in r²SCAN+U+rVV10 and on the same k-points, another state, with opposed spins and no net moment, has a gap that is 0.22 eV wider.", "The electrons with a U may settle in several states, and this is the lowest that a search found in this cell."]}, "run_times": {"this_property": ["Our DFT code, r²SCAN+U+rVV10 single point with density of states (28 atoms, 75 k-points, 243-point k-mesh for the density of states, spin-polarised): 93 s on 16 vCPUs (AMD EPYC)."]}}